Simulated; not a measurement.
{"formula": "Tb2Fe3Si5", "space_group": "P4/mnc", "property": "electric field gradients and quadrupole couplings", "method": {"name": "r²SCAN", "program": "our DFT code", "known_error": "In our tests on 74 crystals, none a known magnet or with a U, 83 quadrupole couplings lay typically 10% from the measured ones, but small ones can be far off, and in four salts with nearly degenerate d orbitals Fe's Mössbauer splittings were mostly 1.6 to 3 times too large."}, "notes": ["The gradients are for atoms at rest. Vzz is the tensor's principal value of largest size. A site's number counts its element's sites in the structure's order.", "In our tests on five metals of lanthanides with 4f in the core, each relaxed in both codes, our DFT code's and VASP's gradients at atoms other than the lanthanide and Pt differed by up to a quarter, and small ones and their asymmetries by more.", "The remaining notes are on the crystal's structure and ground state.", "Tb is calculated as trivalent, with its 4f electrons held in the core, so their moment and levels are left out. Its PAW file is pslibrary's, regenerated with an added f projector that was set by agreement with VASP.", "r²SCAN puts the magnetic metals Cr, Fe and Co too low in energy beside many of their compounds, so one that has been made can seem unstable, most of all where that element is among its competing phases.", "r²SCAN can give a metal moments that are too large, or that the real one lacks, and can choose the wrong order."], "caution": "Some of these results are doubtful; see the notes after them.", "structure": {"cell": {"a": 10.313, "c": 5.511}, "sites": [["Tb", "8h", 0.0686, 0.2369, 0], ["Fe", "4d", 0, 0.5, 0.25], ["Fe", "8h", 0.3539, 0.624, 0], ["Si", "4e", 0, 0, 0.2764], ["Si", "8g", 0.1778, 0.6778, 0.25], ["Si", "8h", 0.1784, 0.4804, 0]], "relaxed_in": "r²SCAN", "starting_structure": "a calculated one from the Materials Project"}, "values": {"sites": {"Tb": {"Vzz_1e21_V_per_m2": null}, "Fe1": {"Vzz_1e21_V_per_m2": 2.75, "asymmetry": 0.17, "Vzz_axis": "at right angles to c"}, "Fe2": {"Vzz_1e21_V_per_m2": 2.25, "asymmetry": 0.3, "Vzz_axis": "at right angles to c"}, "Si1": {"Vzz_1e21_V_per_m2": 3.51, "asymmetry": 0.03}, "Si2": {"Vzz_1e21_V_per_m2": 3.84, "asymmetry": 0.7}, "Si3": {"Vzz_1e21_V_per_m2": -4.21, "asymmetry": 0.45}}}, "ground_state": {"method": "r²SCAN", "program": "our DFT code", "energy_above_hull_meV_per_atom": 6, "magnetic_order_without_4f_moments": "antiferromagnetic"}, "notes_on_the_results": {"notes": ["In 10²¹ V/m², Vzz comes out as +8.63 (asymmetry 0.40) at Tb. That isn't given as a value, since the 4f electrons are frozen as a round shell, which leaves out their own gradient.", "By Löwdin's projections, Fe1's d orbitals hold 7.09 electrons, and dxy + dx²−y² − (dxz + dyz)/2 − dz² is +0.06, with z along the axis of Vzz; Fe2's d orbitals hold 7.08 electrons, and dxy + dx²−y² − (dxz + dyz)/2 − dz² is +0.11, with z along the axis of Vzz. These counts move charge from anions to cations, so they compare only between sites with like neighbours, and to about 0.03 electron. A positive imbalance makes Vzz more positive, but uneven p orbitals, which aren't counted, often outweigh it.", "At Si1, Si2 and Si3, a coarser mesh of k-points may change the gradient by up to a quarter, or by 0.04 × 10²¹ V/m² where it is small.", "The gradients are those of the magnetic state, whose order, uneven filling of the orbitals or slight distortion can give a site a gradient or an asymmetry that the structure's symmetry forbids. Where it makes a site's atoms differ, the largest is given. Vzz runs from +8.21 to +8.63 at Tb."]}, "run_times": {"this_property": ["Our DFT code, r²SCAN single point with electric field gradients, 2 runs (80 atoms, spin-polarised): 4.0 min (40 k-points) and 10 min (90 k-points) on 16 vCPUs (AMD EPYC).", "Our DFT code, r²SCAN single point (80 atoms, 80 k-points, spin-polarised): 11 min on 16 vCPUs (AMD EPYC).", "Together these used 6.8 vCPU-hours."]}}